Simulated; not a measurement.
{"formula": "La4Al2O9", "space_group": "P2_1/c", "property": "point defect", "of": {"defect": "Cl on O's site", "site": ["O", "4e", 0.4252, 0, 0.1064]}, "method": {"name": "r²SCAN supercell at one k-point, searched from several starting structures in PBEsol, corrected for its size, and set against HSE06's band edges", "program": "VASP 6.6.1, with our DFT code for the band edges and the permittivity, and pydefect 0.10.1 for the correction"}, "notes": ["The remaining notes are on the crystal's structure and ground state.", "The gap in r²SCAN is typically 20 to 30% too narrow, by our tests."], "caution": "Some of these results are doubtful; see the notes after them.", "structure": {"cell": {"a": 7.946, "b": 11.087, "c": 11.449, "beta": 109.82}, "sites": [["La", "4e", 0.0246, 0.0943, 0.2922], ["La", "4e", 0.1667, 0.6256, 0.5737], ["La", "4e", 0.3369, 0.1262, 0.9173], ["La", "4e", 0.4721, 0.5811, 0.188], ["Al", "4e", 0.1503, 0.1937, 0.6229], ["Al", "4e", 0.2721, 0.6957, 0.8689], ["O", "4e", 0.0633, 0.7392, 0.8778], ["O", "4e", 0.0703, 0.0079, 0.8981], ["O", "4e", 0.1374, 0.2284, 0.4708], ["O", "4e", 0.2029, 0.0445, 0.6748], ["O", "4e", 0.2694, 0.7172, 0.2388], ["O", "4e", 0.281, 0.2156, 0.2471], ["O", "4e", 0.279, 0.5443, 0.8268], ["O", "4e", 0.4146, 0.7336, 0.0172], ["O", "4e", 0.4252, 0, 0.1064]], "relaxed_in": "r²SCAN", "starting_structure": "a calculated one from the Materials Project"}, "values": {"host_band_gap_eV": 5.71, "stable_charges": [1, 0], "further_charges_may_be_stable": true, "transition_levels": [{"charges": "+1/0", "above_valence_band_eV": null, "below_conduction_band_eV": null}], "formation_energy_with_fermi_level_at_valence_band_top_eV": {"+1": -2.67, "0": null}, "formation_energy_with_fermi_level_in_mid_gap_eV": 0.19, "growth_for_these_energies": {"favours_the_defect": "most", "chemical_potentials_from_elements_at_0_K_eV": {"Cl": -4.14, "O": -5.63}, "in_equilibrium_with": ["the phases into which the crystal would decompose, in its place", "solid La₂O₃ from the Materials Project", "solid LaAlO₃ from the Materials Project", "solid LaAl₂ from the Materials Project", "solid LaOCl from the Materials Project"]}, "unpaired_electrons": {"+1": 0, "0": 1}}, "ground_state": {"method": "r²SCAN", "program": "our DFT code", "energy_above_hull_meV_per_atom": 12, "magnetic_order": "none"}, "notes_on_the_results": {"notes": ["Charges from +1 to −1 were calculated, in a supercell of 120 atoms whose images lie 11.5 Å apart. There, at one mean-value k-point, away from Γ, VASP relaxed 13 defect structures with PBEsol, and then, with r²SCAN, the best at each charge that the defect held. A relaxation stops, often at its first step in the second functional, once it is predicted to gain under 4 meV more in the first or 8 meV in the second, and that gain is counted. One that runs out of steps may have up to 50 meV left. The size correction (after Kumagai and Oba) uses a static permittivity of 13.2 to 17.8 by axis. Of three sites it is on the one that is lowest at a charge of +1, by 0.44 and 1.53 eV in PBEsol. Its other charges were started only there, and on another site its levels may differ. Of the nine sites that O has, only three were calculated.", "Aligned by the mean electrostatic potential, HSE06's valence-band top lies 0.71 eV below r²SCAN's, and its conduction-band bottom 0.25 eV above r²SCAN's, whose gap is 4.76 eV with the supercell's settings. Unless it is said below, a deep level stays put while those edges move, so its depth changes by that edge's shift.", "The charges' crossing (+1/−1) lies 5.33 eV above the valence-band top.", "At a charge of +1, it has 4 La at 2.74 to 2.84 Å and 7 O at 3.11 to 3.34 Å, where O had 4 La at 2.39 to 2.47 Å and 7 O at 3.01 to 3.45 Å. At a charge of −1, it has 4 La at 2.76 to 2.88 Å and 6 O at 3.16 to 3.36 Å, where O had 4 La at 2.39 to 2.47 Å and 5 O at 3.01 to 3.30 Å. At a charge of 0 the defect has the localised electron. 31% of its orbital is on one La, with 18% in all on two more La and 22% in all on three O, up to 5.4 Å away. The first La's 6 bonds to O, of 2.33 to 3.30 Å, change by between −0.01 and +0.34 Å, and its bond to Cl, of 2.84 Å, lengthens by 0.03 Å. The La moves 0.22 Å relative to those neighbours.", "These energies put the crystal 12 meV per atom above its competing phases of other formulas, which is within the functional's error, so it is taken as level with them, which narrows the chemical potentials' range or fixes them.", "The following capture's numbers are only for information, and aren't settled, since the energy of one of its two charges isn't. At a charge of 0 the defect can capture a hole from the valence-band top, which frees 5.03 eV. The atoms then move, by 3.5 amu^½ Å in mass-weighted distance, and give 1.19 eV to phonons, so the emission peaks at 3.84 eV. Of that relaxation, 0.29 eV is the correction for the cell's size, mostly for the ions' polarisation beyond it. The motion and its forces are only those within the cell. By the forces that set off that motion, the phonons' mean energy is 56 meV, and so the Huang–Rhys factor is 21. That makes the band 0.61 eV wide at half its height in the cold, and 0.68 eV at 300 K. The two states' parabolas cross 3.1 eV up, which is the classical barrier to capture without light. Any error in HSE06's gap passes into these energies.", "Much of the conduction-band bottom lies on La, whose 4f levels r²SCAN misplaces, so the defect's levels are less sure than usual.", "At a charge of 0 the electron settles on La, whose empty 4f levels r²SCAN puts too low, so that charge's energy and levels aren't settled. Whether a charge more negative than 0 is stable isn't known, since that turns on an energy that this method can't give.", "These numbers aren't settled, and are only for information. With the Fermi level at the valence-band top, the formation energy came out at 2.36 eV at a charge of 0 and 7.99 eV at −1. A localised carrier's energy is from an orbital of the distorted cell without it, and moves with its band edge from r²SCAN to HSE06. Counted from the valence-band top, the runs put the level (+1/0) at 5.03 eV and the level (0/−1) at 5.63 eV.", "Cl₂ and O₂ are taken as no richer than at 1000 K and 1 bar, and all else is at 0 K. With the Fermi level less than 2.67 eV above the valence-band top its energy is below zero, so it would form until it had pushed the Fermi level back. The supercell's shape and volume were held, and the strain around this Cl reaches its images, so the formation energies may be too high or too low.", "Only the nearest neighbours are listed, so longer bonds may be left out. HSE06 often makes so wide a gap too narrow, by a few tenths of an eV or, in the widest, by over 2 eV, so levels may lie further from one edge or both than is given, and one just inside the true gap may be missed. The edges' error also passes into the formation energies of charged states, and of those with a shallow or localised carrier."], "on_the_method": {"known_error": "Twenty donors' levels were 0.15 eV from measured ones on average, but the seven deeper than 0.1 eV were 0.4 off and the worst 1.4; formation energies were 0.5 eV off for Schottky and Frenkel pairs, nearly all in halides, and a like calculation of neutral oxygen vacancies was 0.8 eV off."}}, "run_times": {"this_property": ["Our DFT code, r²SCAN single point (60 atoms, 12 k-points): 15 s on 16 vCPUs (AMD EPYC).", "Our DFT code, HSE06 single point with band energies (60 atoms, 6 k-points, bands at 1 k-point): 7.9 min on 32 vCPUs (AMD EPYC).", "Our DFT code, r²SCAN single point with band energies (60 atoms, 24 k-points, bands at 4 k-points): 22 s on 16 vCPUs (AMD EPYC).", "Our DFT code, r²SCAN DFPT Γ-point phonons, permittivity and Born charges with their ground state (60 atoms, 12 k-points, further k-points of its own for the field's response): 6.8 min on 16 vCPUs (AMD EPYC).", "pydefect, finite-size charge corrections, 20 runs: 2 to 8 s each on 4 vCPUs, summing to 61 s.", "Its runs, timed or not, include those on the perfect crystal, and any on an element, but not those behind its hull of competing phases."]}}